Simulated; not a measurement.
{"property": "XPS core-level shifts at a defect", "host": "bixbyite In₂O₃", "formula": "In2O3", "space_group": "Ia-3", "defect": "Na on a site of In", "symbol": "Na_In(0)", "charge": 0, "series": ["Core-level shifts of Na in bixbyite In₂O₃", "Core-level shifts of the host's atoms around a guest on a site of In in bixbyite In₂O₃"], "method": "Every value is calculated by DFT, and not measured, in the plane-wave PAW program VASP 6.6.1. The cell has 160 sites, on a lattice from r²SCAN in our DFT code, with one mean-value k-point, a cutoff of 410 eV, a finer grid for the density than usual and the PAW files In_d, Na_pv and O. The start is the lowest state of this charge in an earlier search of many sites, shapes and spins, in r²SCAN and HSE06. Its relaxation is in the meta-GGA r²SCAN, as a closed shell. That state's bonds, charges and core levels are used to choose at most three atoms, within 5.5 Å of the defect. On that structure, r²SCAN, the screened hybrid HSE06 and the GGA PBEsol give each one's binding energy as the difference of two total energies (ΔSCF), without and with a whole core hole. Its electron leaves the cell, the valence electrons relax, and the atoms and the other core electrons are held. The hole has no spin, and there is no spin–orbit coupling. Such an energy holds a constant of the PAW file, so only its shift is given, from a reference in the same supercell. Our own code aligns each cell with the perfect one by its far atoms' core levels, and takes out the potential of a charged defect's images, as Kumagai and Oba's point charges (Phys. Rev. B 89, 195205) in the crystal's calculated static permittivity. Bader charges are from critic2, with the smooth valence density summed in the whole density's basins, so they can differ from all-electron ones. The warm-ups start from neutral atoms' density, which in a charged cell draws a harmless warning from VASP's mixer (BRMIX).", "definitions": "A positive shift is to a higher binding energy. It's that between two peaks of one sample, with one Fermi level, in the limit of few defects. A defect that moves the Fermi level also moves all the peaks together, which isn't counted. A charged defect's own potential is counted, with no screening by free carriers or by a nearby defect of the other sign. The initial-state part is from the Kohn–Sham core level in the ground state, and the screening part is the rest, which is negative where the electrons screen the hole better than at the reference. The final state is the one that an SCF with a closed shell reached, and there are no satellites, widths or intensities. Few atoms lie beside a dilute defect, so a shift doesn't show that its peak could be seen. A small v is a vacancy.", "lab_check": "This method missed its lab check, whose mark was a mean miss of 25%. On 36 shifts of a host's atom with one or two known bonds changed, r²SCAN's mean miss was 0.63 eV, or 56% of the measured shifts' mean size (59% in HSE06 and 52% in PBEsol). Of the 34 that were measured at 0.3 eV or more, it gave 33 the right sign and 1 almost no shift, but it gave the smaller shift of Si–H in silicon the wrong sign. All are lines of O, C, Si, Ge or As, so no metal's line was checked, and none was measured at a lone defect in a bulk crystal. They are of the same bond at a surface, at an interface or in a film, where its strain, screening and charge differ. Our shift was too large in 13 of the 14 where our defect was charged (mostly O–H), and too small in 15 of the 22 where it was neutral. On 6 shifts between two forms of a guest, mostly in heavily doped or implanted samples, r²SCAN's mean miss was 2.55 eV (89%), with every sign right. Most of that miss is from two shifts in SiO₂ between forms of opposite charge, which it made about 2.5 times too large.", "known_error": "In our tests in r²SCAN, a cell about twice as large moved 35 shifts at 16 charged defects by a mean 0.02 eV (1.5% of their mean size) and at most 0.08, and 12 shifts at 6 neutral ones by a mean 0.04 eV (6%) and at most 0.15, at a deep defect in silicon. A cutoff of 600 eV with harder PAW files for the light elements moved 20 shifts by a mean 0.01 eV (0.7%). Like atoms' core levels in the perfect cells differ by up to 0.04 eV, and mostly by under 0.01, so a shift of under 0.1 eV means little. Searching 47 defects again, with three times the random moves, found a state that was over 0.1 eV lower at 5 of their 154 stable charges (3%), all in oxides.", "lines": [{"line": "Na 1s", "atom": "Na1", "which": "the defect's own Na", "neighbours_in_r²SCAN": "6 O at 2.22 to 2.31 Å", "Bader_charge_in_r²SCAN_e": 0.85, "against": "the line of Na_In(-2) in the same crystal", "shift_eV": {"r²SCAN": 0.64, "HSE06": 0.67, "PBEsol": 0.59}, "agreement_between_methods": "The three methods agree on the sign. They span 0.08 eV, or 13% of their mean size.", "parts_in_r²SCAN_eV": {"initial_state": 0.68, "screening": -0.04}, "alignment_and_images_included_in_r²SCAN_eV": 0.58, "reference_sites_in_r²SCAN": [{"neighbours": "6 O at 2.34 Å", "Bader_charge_e": 0.86}]}, {"line": "O 1s", "atom": "O2", "which": "the O whose bonds the defect changes most, or one of several such, which is on or near a site of its own, 2.2 Å from the nearest part of the defect", "neighbours_in_r²SCAN": "1 O at 1.51 Å, 1 Na at 2.22 Å and 2 In at 2.29 to 2.32 Å", "Bader_charge_in_r²SCAN_e": -0.73, "against": "the line of O in the perfect crystal", "shift_eV": {"r²SCAN": 1.86, "HSE06": 1.95, "PBEsol": 1.72}, "agreement_between_methods": "The three methods agree on the sign. They span 0.23 eV, or 12% of their mean size.", "parts_in_r²SCAN_eV": {"initial_state": 1.63, "screening": 0.23}, "alignment_and_images_included_in_r²SCAN_eV": -0.1, "reference_sites_in_r²SCAN": [{"neighbours": "4 In at 2.13 to 2.23 Å", "Bader_charge_e": -1.29}]}, {"line": "In 3d", "atom": "In12", "which": "the In whose bonds the defect changes most, or one of several such, which is on or near a site of its own, 3.4 Å from the nearest part of the defect", "neighbours_in_r²SCAN": "5 O at 2.08 to 2.21 Å", "Bader_charge_in_r²SCAN_e": 1.88, "against": "the line of In on the same kind of site in the perfect crystal", "shift_eV": {"r²SCAN": 0.14, "HSE06": 0.17, "PBEsol": 0.14}, "shift_from_the_mean_line_of_all_its_sites_eV": {"r²SCAN": 0.16, "HSE06": 0.19, "PBEsol": 0.15}, "agreement_between_methods": "The three methods agree on the sign. They span 0.03 eV, or 20% of their mean size.", "parts_in_r²SCAN_eV": {"initial_state": 0.18, "screening": -0.04}, "alignment_and_images_included_in_r²SCAN_eV": -0.1, "reference_sites_in_r²SCAN": [{"share": 0.25, "neighbours": "6 O at 2.18 Å", "Bader_charge_e": 1.94, "shift_from_the_mean_eV": -0.04}, {"is_this_atom's": true, "share": 0.75, "neighbours": "6 O at 2.13 to 2.23 Å", "Bader_charge_e": 1.94, "shift_from_the_mean_eV": 0.01}]}], "structure_in_r²SCAN": {"shape": "One Na lies on a 6-fold site of In, with 6 O at 2.22 to 2.31 Å. Of the host's other atoms, these have drawn together: O–O from 2.96 to 1.51 Å. Of the host's other atoms, these have drawn apart: In–O from 2.23 to 3.11 Å and O–In from 2.23 to 3.11 Å. The site of In that holds Na is of kind 2 of 2, which has 6 O at 2.13 to 2.23 Å in the perfect crystal.", "largest_force_eV_per_Å": 0.03, "triplet_above_the_closed_shell_at_this_structure_and_k_point_eV": 2.18, "nearest_and_most_shifted_atoms": {"columns": "atom, x, y and z (Å from the defect's middle), Bader charge (e), and initial-state shift (eV; In 3d, Na 1s and O 1s) from its own site in the perfect crystal, or for one of the defect's own atoms from its reference", "rows": ["Na1 0.000 0.000 0.000 +0.85 +0.68", "O2 2.083 0.506 -0.560 -0.73 +1.63", "O3 2.083 -0.505 0.561 -0.73 +1.63", "O4 -1.025 1.523 -1.293 -1.29 -0.46", "O5 -1.026 -1.523 1.293 -1.29 -0.46", "O6 -0.681 -1.419 -1.684 -1.29 -0.76", "O7 -0.681 1.419 1.684 -1.29 -0.76", "In8 -1.963 -2.514 -0.343 +1.93 -0.23", "In9 -1.963 2.514 0.343 +1.93 -0.24", "In10 -1.989 0.006 -2.522 +1.94 -0.23", "In11 -1.990 -0.005 2.522 +1.94 -0.23", "In12 0.455 -2.230 2.577 +1.88 +0.18", "In13 0.455 2.231 -2.577 +1.88 +0.18", "O14 -3.369 -0.963 -1.110 -1.29 -0.17", "O15 -3.369 0.964 1.110 -1.29 -0.17", "In16 0.521 -2.877 -2.546 +1.93 -0.17", "O17 1.698 -3.573 1.524 -1.28 +0.39", "O18 1.697 3.574 -1.524 -1.28 +0.39"]}, "references": {"Na_In(-2)": "One Na lies on a 6-fold site of In, with 6 O at 2.34 Å. The site of In that holds Na is of kind 1 of 2, which has 6 O at 2.18 Å in the perfect crystal."}, "primitive_cell_Å": ["5.0785 5.0785 5.0785", "5.0785 -5.0785 -5.0785", "-5.0785 5.0785 -5.0785"], "supercell_matrix": [[-1, 1, 0], [-1, -1, -2], [-1, -2, -1]], "nearest_image_Å": 14.4}, "run_times": ["r²SCAN relaxation in VASP, with core levels and a triplet's single point, 2 runs (160 atoms): 1,579 to 2,030 s each on 16 vCPUs (AMD EPYC, Intel Xeon).", "r²SCAN relaxation of the perfect cell in VASP, with core levels (160 atoms): 517 s on 16 vCPUs (AMD EPYC).", "r²SCAN single point in VASP, and its Bader charges in critic2, 3 runs (160 atoms): 529 to 1,088 s each on 16 vCPUs (AMD EPYC, Intel Xeon).", "r²SCAN single points without a core hole and with each, in VASP, from a semilocal warm-up, 4 runs (160 atoms): 656 to 1,597 s each on 16 vCPUs (AMD EPYC, Intel Xeon).", "HSE06 single point without a core hole, in VASP, from a semilocal warm-up, 3 runs (160 atoms): 1,595 to 2,300 s each on 16 vCPUs (AMD EPYC).", "HSE06 single point with a core hole, in VASP, from a semilocal warm-up, 7 runs (160 atoms): 1,771 to 2,900 s each on 16 vCPUs (AMD EPYC, Intel Xeon).", "PBEsol single points without a core hole and with each, in VASP, from a semilocal warm-up, 4 runs (160 atoms): 456 to 736 s each on 16 vCPUs (AMD EPYC).", "PBEsol single point without a core hole, in VASP, from a semilocal warm-up (160 atoms): 293 s on 16 vCPUs (Intel Xeon)."]}